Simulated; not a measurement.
{"formula": "BaCaFe4O7", "space_group": "Cc", "property": "band gap and magnetic moments under pressure", "method": {"name": "r²SCAN+U (U = 2.5 eV on Fe), from cells of slightly less and more volume with the shape and atoms relaxed, at 0 K", "program": "dft", "known_error": "In our tests of r²SCAN on nine mostly stiff crystals without moments, the gap's dE/d ln V was on average 1.0 eV from the measured one and its dE/dP 7 meV per GPa, though a soft crystal's error per GPa can be many times that, and those tests say nothing of a magnet's slopes."}, "notes": ["The remaining notes are on the crystal's structure and ground state.", "In our tests on oxides, the gap in r²SCAN with a U missed measured ones by 0.5 eV on average, and was about as often too wide as too narrow.", "r²SCAN+U can choose the wrong magnetic order, or give one to a crystal that really has none.", "With a U, an order of the d orbitals can distort a crystal far more than it really does."], "caution": "Some of these results are doubtful; see the notes after them.", "structure": {"cell": {"a": 6.433, "b": 10.957, "c": 10.348, "beta": 91.28}, "sites": [["Ba", "4a", 0, 0.1693, 0], ["Ca", "4a", 0.0056, 0.1697, 0.624], ["Fe", "4a", 0.0089, 0.4933, 0.5615], ["Fe", "4a", 0.2656, 0.0868, 0.3144], ["Fe", "4a", 0.2804, 0.4255, 0.8165], ["Fe", "4a", 0.4738, 0.1828, 0.809], ["O", "4a", 0.002, 0.5, 0.2454], ["O", "4a", 0.0421, 0.0166, 0.7771], ["O", "4a", 0.2453, 0.2444, 0.2493], ["O", "4a", 0.269, 0.4592, 0.0025], ["O", "4a", 0.277, 0.2822, 0.7117], ["O", "4a", 0.3046, 0.1023, 0.495], ["O", "4a", 0.4302, 0.1578, 0.9912]], "relaxed_in": "r²SCAN+U (U = 2.5 eV on Fe)", "starting_structure": "a calculated one from the Open Quantum Materials Database"}, "values": {"gap_slope_with_pressure_meV_per_GPa": -8.0, "gap_slope_with_log_volume_eV": 0.8, "least_direct_gap_slope_with_log_volume_eV": 0.8, "log_moment_slope_with_log_volume": 0.11, "hydrostatic_bulk_modulus_GPa": 99.7}, "ground_state": {"method": "r²SCAN+U", "program": "dft", "energy_above_hull_meV_per_atom": 23, "band_gap_eV": 1.7, "magnetic_order": "antiferromagnetic"}, "notes_on_the_results": {"notes": ["With 2% less and more volume (steps of 0.02 in ln V), and the shape and atoms relaxed, in the same magnetic order, the pressure changes by +2.08 and −1.90 GPa, which is a bulk modulus of 99.7 GPa. Each 1% of volume changes a by 0.33%, b by 0.35% and c by 0.32%, and the angles too.", "The r²SCAN+U gap changes by −15 meV when squeezed and by +17 meV when stretched, so dE/d ln V is 0.80 eV and dE/dP is −8.0 meV per GPa.", "The gap stays direct, so the least direct gap has nearly the same slope.", "The integral of the spin density's size, which is 1.28 μB per atom, changes by −0.23% when squeezed and by +0.22% when stretched, so d ln m/d ln V is 0.11.", "Its elastic constants didn't settle whether the structure is mechanically stable, and these results are for it with its symmetry kept.", "A slope of under 1 eV in the volume is within the method's error, so even its sign is unsure.", "The remaining notes are on the crystal's structure and ground state.", "The crystal's relaxation began in space group P31c with 26 atoms in the primitive cell, and didn't keep that symmetry.", "Started from a learned potential's guess instead, DFT relaxes the crystal into another form, with space group Cc and 13.99 Å³ per atom, which is 3 meV per atom lower.", "The lowest calculated mixture of competing phases rests on the fitted energy of Fe, with which that metal's compounds are usually off by 0.1 eV for each of its atoms, and seldom by over 0.3. Alloys and other metal-rich compounds of Fe are left out in r²SCAN+U, and one of them might lower the mixture."]}, "run_times": {"this_property": ["r²SCAN+U relaxation in a fixed cell, 7 runs (52 atoms, 54 k-points, spin-polarised): from 3.5 min (2 steps) to 40 min (8 steps) on 16 vCPUs, summing to 1.7 h.", "r²SCAN+U single point with band energies, 3 runs (52 atoms, 54 k-points, spin-polarised): from 2.7 min (bands at 36 k-points) to 2.8 min (bands at 24 k-points) on 16 vCPUs, summing to 8.2 min.", "Together these used 30 vCPU-hours."]}}